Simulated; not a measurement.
{"formula": "CePt2", "space_group": "Fd-3m", "property": "relaxed structure and ground state", "method": {"name": "BLYP", "program": "dft", "in_general": "The crystal is relaxed with density functional theory in a plane-wave PAW code, using BLYP, a GGA functional, with spin. DFT starts from a learned potential's guess (PET-MAD or PET-OMat) where that lies near the starting structure, and from the starting structure too where the guess goes far. A few collinear magnetic orders are tried wherever a moment survives, and the relaxation keeps the starting symmetry unless such an order lowers it. All this is at 0 K, for perfectly ordered crystals, without zero-point energy, spin–orbit coupling, a Hubbard U or long-range dispersion forces."}, "notes": ["Ce's 4f electrons are in the valence. Functionals often place such levels poorly, and we haven't tested BLYP on them."], "values": {"volume_Å3_per_atom": 20.92, "density_g_per_cm3": 14.03, "formation_energy_eV_per_atom": -1.086, "band_gap_eV": 0.0, "magnetic_order": "ferromagnetic", "net_spin_moment_μB_per_formula_unit": 0.95, "largest_atomic_spin_moment_μB": 0.94}, "structure": {"origin_choice": 2, "cell": {"a": 7.948}, "sites": [["Ce", "8a", 0.125, 0.125, 0.125], ["Pt", "16d", 0.5, 0.5, 0.5]], "relaxed_in": "BLYP", "starting_structure": "a calculated one from the Materials Project", "before_relaxation": {"space_group": "Fd-3m", "origin_choice": 2, "cell": {"a": 7.762}, "sites": [["Ce", "8a", 0.125, 0.125, 0.125], ["Pt", "16d", 0.5, 0.5, 0.5]]}}, "notes_on_the_results": {"notes": ["Relaxed CePt₂: space group Fd-3m, 6 atoms in the primitive cell, 20.92 Å³ per atom, 14.03 g/cm³", "Neighbours: Ce has 12 Pt at 3.30 Å and 4 Ce at 3.44 Å. Pt has 6 Pt at 2.81 Å and 6 Ce at 3.30 Å [icosahedron].", "Formation energy: −1.086 eV per atom, from fcc Ce (space group Fm-3m) and fcc Pt (space group Fm-3m).", "Magnetism: ferromagnetic, with a net moment of 0.95 μB per formula unit (μ₀M = 0.176 T). The moments within atomic spheres, whose radii are about 0.4 of each atom's shortest bond and so grow with it, are Ce 0.94, Pt −0.04 μB.", "This is the lowest state found from seven collinear starts. On the structure relaxed from parallel spins, rougher runs with fewer k-points give the states these energies in meV per Ce, by the share of Ce–Ce pairs that are opposed: parallel, 0; 1/4 at 3.44 Å and 7/12 at 6.59 Å, +10.6; 1/4 at 3.44 Å and 3/4 at 6.59 Å, +11.0; half at 3.44 Å and half at 6.59 Å, +18.4. With each relaxed and with the full k-points, the best other state lies 9.9 meV per Ce higher. The list leaves out further states, from +24 up.", "Band gap (BLYP): none, so it is a metal. The density of states at the Fermi level, averaged over about 0.1 eV, is 1.74 per eV per atom. Its spin polarisation is 79%, in favour of the majority spin."]}, "run_times": {"this_calculation": ["BLYP single point, 13 runs: from 2 s (6 atoms, 7×7×7 k-mesh, light settings) to 98 s (12 atoms, 216 k-points, spin-polarised, light settings) on 4 vCPUs (AMD EPYC), summing to 8.7 min.", "BLYP single point, 5 runs (spin-polarised): from 36 s (12 atoms, 256 k-points, light settings) to 10 min (12 atoms, 512 k-points) on 16 vCPUs, summing to 21 min.", "BLYP single point (24 atoms, 256 k-points, spin-polarised): 8.6 min on 32 vCPUs (AMD EPYC).", "BLYP relaxation (6 atoms, 7×7×7 k-mesh, spin-polarised, 5 steps): 52 s on 4 vCPUs (AMD EPYC).", "BLYP relaxation (12 atoms, 512 k-points, spin-polarised, 4 steps): 12 min on 16 vCPUs (Intel Xeon).", "BLYP single point, with its SCF unconverged, 2 runs (spin-polarised): 4.5 min (12 atoms, 512 k-points) and 4.6 min (24 atoms, 256 k-points) on 16 vCPUs.", "BLYP relaxation, with its SCF unconverged (12 atoms, 512 k-points, spin-polarised): 3.0 min on 16 vCPUs (Intel Xeon).", "BLYP single point with band energies (6 atoms, 1,024 k-points, bands at 72 k-points, spin-polarised): 47 s on 4 vCPUs (AMD EPYC).", "Together these used 17 vCPU-hours."]}}